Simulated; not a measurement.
{"formula": "CrTe2", "space_group": "P-3m1", "property": "sound speeds, the Debye temperature, and rough estimates of the thermal conductivity", "method": {"name": "Christoffel's equation for sound, starting from the crystal as relaxed in AM05", "program": "VASP 6.6.1", "run_in": "AM05", "by_quantity": ["Debye temperature, longitudinal speed of sound, transverse speed of sound: AM05, from the elastic constants"], "in_general": "The elastic constants, from strained cells in the ground state's own method, give the speeds and the Debye temperature. Cahill's model gives the conductivity of a glass, and Slack's formula a rough one for the crystal, with no scattering calculated and the anharmonicity guessed from Poisson's ratio. In our test on 51 measured crystals, with r²SCAN's elastic constants, Slack's was typically off by a factor of 2.6, either way. The ground state's own program gives the stresses. Our own scripts fit the elastic constants to them, and apply the published formulas.", "caveats": ["AM05 has no long-range dispersion forces, so any speed that rests on contacts between neutral layers, chains or molecules is unsure.", "The ground state's runs didn't search the filling of the open d or f shell, so a state of lower energy, perhaps with a gap, may have been missed."]}, "notes": ["AM05 has no long-range dispersion forces, so any speed that rests on contacts between neutral layers, chains or molecules is unsure."], "values": {"longitudinal_sound_speed_of_a_polycrystal_in_km/s": 3.01, "shear_sound_speed_of_a_polycrystal_in_km/s": 1.68, "Debye_mean_of_the_sound_speeds_in_km/s": 1.83, "highest_sound_speed_in_any_direction_in_km/s": 3.45, "lowest_sound_speed_in_any_direction_in_km/s": 1.37, "acoustic_impedance_of_a_polycrystal_in_MRayl": 20.9, "Debye_temperature_from_the_elastic_constants_in_K": 188, "least_lattice_thermal_conductivity_at_300_K_by_Cahill's_model_in_W/(m_K)": 0.41, "lattice_thermal_conductivity_at_300_K_by_Slack's_formula_in_W/(m_K)": null}, "structure": {"cell": {"a": 3.744, "c": 6.042}, "sites": [["Cr", "1a", 0, 0, 0], ["Te", "2d", "1/3", "2/3", 0.2552]], "relaxed_in": "AM05", "starting_structure": "a calculated one from the Materials Project"}, "notes_on_the_results": {"notes": ["Sound, from the elastic constants by VASP's AM05: in a polycrystal 3.01 km/s lengthwise and 1.68 in shear, from a bulk modulus of 36.8 GPa, a shear modulus of 19.6 GPa and a density of 6.96 g/cm³. Its acoustic impedance is 20.9 MRayl.", "The three waves' speeds in km/s are 3.39, 2.10 and 1.37 along a; 2.58, 1.53 and 1.53 along c. Over all directions they range from 1.37 to 3.45.", "Debye temperature: 188 K, from a mean speed of 1.83 km/s, which is over the single crystal's directions and weights the slowest waves most.", "Cahill's model gives 0.41 W/(m K) at 300 K for the conductivity that its lattice would have as a glass, which is roughly the least that it could have.", "In AM05 it is a metal, whose electrons carry and scatter heat, so Slack's estimate is left out."]}, "run_times": {"this_calculation": ["The learned potential PET-OMat, finite-difference Hessian to precondition DFT's relaxation, 5 runs (3 atoms): 8 to 12 s each on 4 vCPUs (AMD EPYC), summing to 48 s.", "VASP, AM05 relaxation in a fixed cell for the elastic constants, 5 runs (3 atoms, 4,800 k-points, spin-polarised): from 5.4 min (2 steps) to 33 min (4 steps) on 16 vCPUs (AMD EPYC), summing to 1.9 h.", "Together these used 30 vCPU-hours."]}}